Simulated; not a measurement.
{"formula": "BaPtInSn2", "space_group": "Imm2", "property": "relaxed structure and formation energy", "method": {"name": "r²SCAN", "program": "our DFT code", "known_error": "On alloys and other crystals with few anions or none in our tests, it missed measured formation enthalpies by 0.05 eV per atom and volumes by 1.5% on average. Its competing phases and elements may have used one too. Put on one zero, their energies agreed within 0.13 meV per atom in nine of ten, but about one magnetic run in fifty ended in another state."}, "notes": ["A learned potential took the relaxation's first steps, and DFT finished it. No distortion of lower symmetry was looked for, except any that an order of spins or orbitals brings, so the crystal may be unstable against one.", "The values with spin–orbit coupling rest on a further run, with no atom moved. All the others leave it out. In our tests on six compounds, our DFT code and VASP differed by 0.01 eV per atom on average in the coupling's effect on the formation energy.", "The hull is built from a list of measured and predicted phases of these elements, in the same method. Most of those were relaxed by a learned potential and then loosely by DFT, which in a few left the potential's cell as it was.", "In our tests the cohesive energies of 22 transition metals missed by 0.4 eV per atom on average, and a compound carries its elements' errors in proportion.", "The states at the Fermi level are averaged over about 0.1 eV.", "A label such as Sn1 counts that element's sites, in the structure's order.", "The formation energy is relative to bcc Ba, fcc Pt, tetragonal In and grey Sn.", "Our list of phases has no other structure of this formula, so none was compared.", "r²SCAN puts grey tin, the reference for Sn, about 0.1 eV per atom too far below white tin, the metal (against the real difference in Mehl et al., arXiv:2010.07168). So a metal's formation energy can be about 0.1 eV too high for each Sn atom, as our fit to measured intermetallics also finds, with a wide scatter. That changes its energy above the hull only where elemental Sn is a competing phase."], "values": {"formation_energy_eV_per_atom": -0.733, "energy_above_hull_meV_per_atom": 1, "cohesive_energy_eV_per_atom": 4.06, "band_gap_eV": 0.0, "states_at_fermi_level_per_eV_per_atom": 0.41, "unenhanced_sommerfeld_coefficient_mJ_per_K2_per_mol_of_atoms": 0.98, "density_g_per_cm3": 8.39, "volume_Å3_per_atom": 27.1, "magnetic_order": "none", "formation_energy_with_spin_orbit_eV_per_atom": -0.723, "band_gap_with_spin_orbit_eV": 0.0, "states_at_fermi_level_with_spin_orbit_per_eV_per_atom": 0.42, "dimensions_of_bonding": 3, "is_polar": true, "nearest_neighbours_Å": {"Pt–Sn": 2.64, "Pt–In": 2.72, "Ba–Sn": 3.58}, "neighbours": {"Ba": "8 Sn (4 at 3.58, 2 at 3.73 and 2 at 3.77 Å), 4 In (2 at 3.71 and 2 at 3.79 Å) and 4 Pt at 3.84 Å", "Pt": "3 Sn (1 at 2.64 and 2 at 2.68 Å), 2 In at 2.72 Å and 4 Ba at 3.84 Å", "In": "2 Pt at 2.72 Å (131° apart), 6 Sn (2 at 3.08 and 4 at 3.45 Å) and 4 Ba (2 at 3.71 and 2 at 3.79 Å) [distorted cuboctahedron]", "Sn1": "1 Pt at 2.64 Å, 2 In at 3.08 Å, 2 Sn at 3.11 Å and 4 Ba at 3.58 Å", "Sn2": "2 Pt at 2.68 Å (128° apart), 2 Sn at 3.11 Å, 4 In at 3.45 Å and 4 Ba (2 at 3.73 and 2 at 3.77 Å) [distorted cuboctahedron]"}, "lowest_mixture_of_other_formulas": [{"formula": "BaPtSn3", "space_group": "I4mm", "share_of_atoms": 0.5, "formation_energy_eV_per_atom": -0.734, "structure_is_from": "the Materials Project"}, {"formula": "BaPtIn2Sn", "space_group": "I4mm", "share_of_atoms": 0.5, "formation_energy_eV_per_atom": -0.735, "structure_is_by_analogy": true}], "energy_above_that_mixture_meV_per_atom": 1}, "structure": {"cell": {"a": 4.819, "b": 4.938, "c": 11.388}, "sites": [["Ba", "2a", 0, 0, 0], ["Pt", "2a", 0, 0, 0.352], ["In", "2b", 0, 0.5, 0.2525], ["Sn", "2a", 0, 0, 0.5836], ["Sn", "2b", 0, 0.5, 0.7499]], "relaxed_in": "r²SCAN", "before_relaxation": {"source": "a guess, made by putting other elements into another crystal's structure, and relaxing or resizing it with learned potentials", "space_group": "Imm2", "cell": {"a": 4.839, "b": 4.932, "c": 11.307}, "sites": [["Ba", "2a", 0, 0, 0], ["Pt", "2a", 0, 0, 0.3558], ["In", "2b", 0, 0.5, 0.2557], ["Sn", "2a", 0, 0, 0.5894], ["Sn", "2b", 0, 0.5, 0.7529]]}}, "notes_on_the_results": {"notes": ["The relaxed crystal is itself among the listed phases, one built by analogy with a form of BaAuInSn₂.", "No moments survive from a start with parallel spins."]}, "run_times": {"relaxation_and_ground_state": ["The learned potential PET-MAD, first guess at the structure, which DFT may not use (5 atoms): 14 s on 4 vCPUs (Intel Xeon).", "Our DFT code, r²SCAN single point, 4 runs (5 atoms): from 11 s (243 k-points, light settings) to 18 s (243 k-points, spin-polarised, light settings) on 4 vCPUs (AMD EPYC), summing to 59 s.", "Our DFT code, r²SCAN relaxation (5 atoms, 288 k-points, 5 steps): 24 s on 4 vCPUs (AMD EPYC).", "Our DFT code, r²SCAN relaxation (5 atoms, 600 k-points, 5 steps): 14 s on 16 vCPUs (AMD EPYC).", "Our DFT code, r²SCAN single point with band energies (5 atoms, 320 k-points, bands at 258 k-points): 47 s on 4 vCPUs (AMD EPYC).", "Our DFT code, r²SCAN single point with density of states (5 atoms, 147 k-points, 1,176-point k-mesh for the density of states): 31 s on 4 vCPUs (AMD EPYC).", "Our DFT code, r²SCAN+SOC single point with density of states (5 atoms, 147 k-points, 1,176-point k-mesh for the density of states): 31 s on 16 vCPUs (AMD EPYC).", "Together these used 24 vCPU-minutes."]}}